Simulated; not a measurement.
{"formula": "Ce2OS2", "space_group": "Pnma", "property": "magnetic ground state among collinear orders", "method": {"name": "r²SCAN", "program": "dft", "known_error": "On compounds of Ce, Yb and the actinides in our tests, it told rightly whether a magnet has a net moment or is an antiferromagnet in 29 of 41, and gave moments to 30 of 43 that have no magnetic order. Its competing phases and elements may have used any of our builds. Put on one zero, their energies agreed within 0.13 meV per atom in nine of ten, but about one magnetic run in fifty ended in another state."}, "notes": ["The moments are spins alone, and a site's is that within a sphere whose radius is about 0.4 of its atom's shortest bond.", "A label such as Ce1 counts that element's sites, in the structure's order.", "r²SCAN leaves the 4f electron of trivalent Ce at the Fermi level, which can make an insulator a metal. A partly filled 4f shell has several states in r²SCAN, and a calculation can end in one that is up to 0.1 eV per atom above the lowest.", "Beside the open 4f shell of trivalent Ce, Eu or Yb, the gap in r²SCAN usually opens at the 4f levels, and was 4 to 8 times too narrow in our tests on five oxides.", "The moment on Ce is the spin alone, without the orbital moment, which opposes the spin and is usually larger."], "caution": "Some of these results are doubtful; see the notes after them.", "structure": {"cell": {"a": 15.901, "b": 4.02, "c": 7.056}, "sites": [["Ce", "4c", 0.0402, 0.25, 0.2075], ["Ce", "4c", 0.1706, 0.25, 0.756], ["O", "4c", 0.033, 0.25, 0.8674], ["S", "4c", 0.3251, 0.25, 0.5423], ["S", "4c", 0.3955, 0.25, 0.0129]], "relaxed_in": "r²SCAN", "starting_structure": "a guess, made by putting other elements into another crystal's structure, and relaxing or resizing it with learned potentials"}, "values": {"magnetic_order": "ferromagnetic", "kind_of_order_is_decided_in_this_method": false, "net_moment_μB_per_formula_unit": 2.0, "magnetisation_T": 0.21, "site_moments_μB": {"Ce1": 0.93, "Ce2": 0.94}, "list_of_orders": [{"order": "parallel spins", "energy_meV_per_magnetic_atom": 0}, {"order": "spins opposed in half of the Ce1–Ce1 pairs at 3.77 Å, all of the Ce1–Ce2 pairs at 5.53 Å, all at 5.95 Å and all at 6.73 Å", "energy_meV_per_magnetic_atom": 0.3}, {"order": "spins opposed in half of the Ce1–Ce1 pairs at 3.77 Å, none of the Ce1–Ce2 pairs at 5.53 Å, all at 5.95 Å and none at 6.73 Å", "energy_meV_per_magnetic_atom": 0.3}]}, "ground_state": {"method": "r²SCAN", "program": "dft", "energy_above_hull_meV_per_atom": 0}, "notes_on_the_results": {"notes": ["By their coarse meshes of k-points, the list's energies can be several meV off.", "The lowest orders that were compared lie within 1 meV per magnetic atom of each other, so in this method the crystal would order only below about 10 K, if at all, unless other pairs of spins couple more strongly.", "The magnetic order is undecided, since the lowest states are too close to rank with confidence. One of them has opposed spins and no net moment, and the values are for another. The pairs that S bridges at over 140° are Ce–S–Ce at 5.95 Å (173°).", "This is the lowest state found from 50 collinear starts. The list's distances and energies, per Ce, are from rougher runs with fewer k-points, on the structure relaxed from parallel spins. With the full k-points, and relaxed only where that promised a gain, the best other state lies 0.8 meV per Ce higher. The gap depends on the order: in r²SCAN and on the same k-points, another state, with opposed spins and no net moment, has a gap that is 0.17 eV wider. The list leaves out further states, from +0.3 up."]}}